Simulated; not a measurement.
{"property": "energy of a planar fault in a random alloy", "host": "Au", "host_structure": "fcc", "alloy": "Au(1−x)Pt(x) at x = 0.25", "fault": "intrinsic stacking fault on (1 1 1)", "series": ["The intrinsic stacking fault on (1 1 1) in fcc Au(1−x)Pt(x)"], "definition": "The energy is the excess over the same cell before it slips, for each unit of area. It's the mean over six planes, each slipped in turn, with no atoms changing places, and so with no segregation. The alloy is taken as random, in the host's structure, and needn't be stable so.", "method": "r²SCAN, with plane waves and PAW, in a leaning periodic cell of 72 atoms with no vacuum, and one fault in its 14 Å. The cell is a special quasirandom one of our own making, with as many guests in each plane, annealed so that their pairs, and the changes in those on slipping, are near a random alloy's. Its volume and atoms were relaxed. After each slip the atoms and the cell's height relaxed again. The plane waves faded out smoothly about a cutoff of 570 eV, with Gaussian smearing of 0.2 eV, and energies are taken to zero width. It was relaxed on 3×3×2 k-points, and its energy is on 5×5×4. The DFT code's search for lower electronic states ran on each final structure, on the coarser mesh, and included magnetic ones. PBEsol and RPBE repeated every slip as single points on r²SCAN's structures, at 330 and 330 eV. The structures were scaled by 0.990 for PBEsol and 1.018 for RPBE, which brings the pure host to that functional's own volume. There is no spin–orbit coupling, and no vibration or temperature. r²SCAN took 3 such cells, from different seeds, and the energy is their mean. The other methods took the first alone, and add r²SCAN's change from that to the mean. The details below are the first's.", "known_errors": "The changes from the pure host missed their check against six measured alloys, of Cu, Ag, Ni and Ge. All fell, as measured, but five fell too far, and the median error was 91% (19 mJ/m²). In Cu that can take the energy below zero, where the measured ones stay positive. The one semiconductor was GeSi, whose measured change is within its own error. Real alloys needn't be random. Denser k-meshes moved three metallic alloys' energies by about 2 mJ/m² or less, which is up to a third of a small one. Six pure metals in this short cell were within 3 mJ/m² of their own records, which is 16% for Ag. Dilute cells from different seeds can be alike, and then understate the error. ", "fault_energy_mJ_per_m2": {"r2SCAN": 87.3, "PBEsol": 89.3, "RPBE": 73.5}, "agreement": "The methods agree on the sign. They span 15.8, or 19% of their mean size.", "by_cell_r2SCAN_mJ_per_m2": [88.3, 87.7, 86.0], "by_slip_mJ_per_m2": {"r2SCAN": [105, 96.2, 80.1, 84.4, 85.6, 78.1], "PBEsol": [107, 100, 81.0, 86.6, 88.6, 78.0], "RPBE": [90.4, 83.2, 66.5, 70.5, 71.9, 64.2]}, "standard_deviation_of_single_slips_r2SCAN_mJ_per_m2": 10.5, "at_the_fault_r2SCAN": {"on_the_coarser_mesh_mJ_per_m2": 65.4, "expansion_along_the_normal_ang": 0.07, "bonds_across_a_plane": {"Au–Au": {"count": 20.3, "mean_ang": 2.913}, "Au–Pt": {"count": 13.3, "mean_ang": 2.91}, "Pt–Pt": {"count": 2.3, "mean_ang": 2.866}}}, "before_the_slip_r2SCAN": {"a_ang": 4.075, "a_over_the_host's": 0.9879, "bonds_in_the_cell": {"Au–Au": {"count": 243.0, "mean_ang": 2.891}, "Au–Pt": {"count": 162.0, "mean_ang": 2.875}, "Pt–Pt": {"count": 27.0, "mean_ang": 2.835}}, "mean_bader_charges_e": {"Au": 0.03, "Pt": -0.08}, "cell_ang": [[8.644, -4.99, 0.0], [0.0, 9.981, 0.0], [0.0, 0.0, 14.115]], "atoms_ang": ["Au 1.478 0.815 1.179", "Au 2.885 3.340 1.210", "Au 4.325 0.778 1.185", "Au 5.756 3.335 1.190", "Au 7.172 0.810 1.170", "Au 0.049 8.315 1.159", "Au 1.445 5.816 1.174", "Pt 2.921 -1.716 1.148", "Pt 4.338 5.830 1.196", "Pt 5.730 -1.731 1.146", "Au 7.214 -4.137 1.164", "Au -0.021 3.332 1.167", "Au 2.872 1.692 3.574", "Pt 4.318 4.201 3.508", "Au 5.753 1.693 3.542", "Au 7.214 4.169 3.516", "Au 0.014 6.616 3.541", "Au 1.477 -0.855 3.533", "Au 2.893 6.613 3.505", "Au 4.323 -0.844 3.519", "Pt 5.742 -3.349 3.476", "Au 7.164 -0.858 3.523", "Au -0.005 1.675 3.541", "Pt 1.430 4.131 3.543", "Au 0.012 0.005 5.895", "Pt 1.436 2.469 5.880", "Pt 2.888 0.013 5.903", "Au 4.310 2.498 5.880", "Pt 5.743 0.023 5.872", "Au 7.207 2.472 5.887", "Au 0.004 4.954 5.894", "Au 1.471 7.491 5.915", "Au 2.859 4.971 5.855", "Au 4.329 -2.444 5.866", "Au 5.758 5.017 5.849", "Au 7.185 -2.499 5.886", "Au 1.420 0.825 8.228", "Au 2.862 3.364 8.217", "Au 4.310 0.824 8.214", "Au 5.762 3.361 8.224", "Au 7.219 0.810 8.241", "Au 0.004 8.301 8.244", "Pt 1.475 5.848 8.252", "Pt 2.872 -1.652 8.222", "Au 4.323 5.871 8.229", "Au 5.770 -1.652 8.243", "Pt 7.196 -4.152 8.255", "Au 0.010 3.319 8.250", "Au 2.838 1.682 10.578", "Au 4.293 4.145 10.587", "Au 5.774 1.632 10.585", "Au 7.187 4.195 10.569", "Au 0.018 6.635 10.595", "Au 1.424 -0.810 10.586", "Au 2.876 6.672 10.599", "Au 4.320 -0.842 10.582", "Au 5.778 -3.294 10.627", "Pt 7.243 -0.853 10.605", "Pt -0.031 1.718 10.584", "Pt 1.427 4.168 10.548", "Au -0.008 0.044 12.907", "Au 1.428 2.516 12.915", "Au 2.887 -0.046 12.947", "Au 4.328 2.459 12.954", "Au 5.778 -0.065 12.926", "Au 7.230 2.520 12.935", "Au 0.016 5.008 12.913", "Pt 1.469 7.508 12.956", "Au 2.879 5.006 12.938", "Pt 4.314 -2.522 12.998", "Au 5.736 5.008 12.960", "Pt 7.196 -2.480 12.933"]}, "run_times": ["r²SCAN relaxation of the perfect crystal, in the DFT code (1 atoms): 12 s on 8 vCPUs (AMD EPYC).", "r²SCAN relaxation and single point of the perfect alloy, in the DFT code, 3 runs (72 atoms): 1,020 to 1,488 s each on 16 vCPUs (AMD EPYC, Intel Xeon).", "r²SCAN relaxation and single point of the alloy, slipped on one plane, in the DFT code, 18 runs (72 atoms): 868 to 2,882 s each on 16 vCPUs (AMD EPYC, AMD EPYC 9755, Intel Xeon).", "PBEsol search for the perfect crystal's volume, in the DFT code (1 atoms): 5 s on 8 vCPUs (AMD EPYC).", "PBEsol single points on r²SCAN's structures, in the DFT code, 7 runs (72 atoms): 206 to 1,309 s each on 16 vCPUs (AMD EPYC, AMD EPYC 9755, Intel Xeon).", "RPBE search for the perfect crystal's volume, in the DFT code (1 atoms): 5 s on 8 vCPUs (AMD EPYC).", "RPBE single points on r²SCAN's structures, in the DFT code, 7 runs (72 atoms): 272 to 600 s each on 16 vCPUs (AMD EPYC, AMD EPYC 9755, Intel Xeon)."]}